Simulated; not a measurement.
{"formula": "C4H7NO5", "space_group": "P2_12_12_1", "property": "effective masses", "method": {"name": "r²SCAN+rVV10 without spin–orbit coupling or phonons, as the bare bands' conductivity masses, averaged over each edge's carriers at 300 K", "program": "The DFT code and BoltzTraP2 26.3.1"}, "notes": ["A carrier's mass is the harmonic mean over directions.", "The distance to the next band is the least at one k-point, among the states within 0.1 eV of the edge.", "A density-of-states mass gives the effective density of states at 300 K, and can lie under the conductivity mass where a band isn't parabolic.", "The remaining notes are on the crystal's structure and ground state.", "In a crystal of molecules, the gap in r²SCAN+rVV10 was typically 35 to 45% narrower than by G₀W₀ in our tests."], "values": {"electron_mass_mₑ": 7.0, "electron_masses_by_direction_mₑ": {"along c": 5.5, "along b": 5.8, "along a": 14}, "electron_density_of_states_mass_mₑ": 5.9, "effective_density_of_conduction_states_at_300_K_per_cm3": 3.6e+20, "conduction_bottom_at": "Γ", "distance_to_the_next_conduction_band_eV": 0.0, "hole_mass_mₑ": 12, "hole_masses_by_direction_mₑ": {"along b": 7.2, "along a": 13, "along c": 29}, "hole_density_of_states_mass_mₑ": 10, "effective_density_of_valence_states_at_300_K_per_cm3": 8.4e+20, "valence_top_at": "Γ", "distance_to_the_next_valence_band_eV": 0.0}, "structure": {"cell": {"a": 5.884, "b": 7.881, "c": 11.703}, "sites": [["C", "4a", 0.004, 0.0696, 0.0663], ["C", "4a", 0.0115, 0.9185, 0.1481], ["C", "4a", 0.2189, 0.5667, 0.4992], ["C", "4a", 0.2211, 0.9299, 0.2237], ["H", "4a", 0.0434, 0.943, 0.5295], ["H", "4a", 0.0098, 0.1866, 0.1167], ["H", "4a", 0.0024, 0.2041, 0.7737], ["H", "4a", 0.0764, 0.1839, 0.3697], ["H", "4a", 0.1338, 0.4301, 0.2938], ["H", "4a", 0.1577, 0.0092, 0.9195], ["H", "4a", 0.1723, 0.3005, 0.6696], ["O", "4a", -0.0032, 0.2682, 0.4162], ["O", "4a", 0.1066, 0.441, 0.9301], ["O", "4a", 0.1908, 0.0709, 0.9909], ["O", "4a", 0.2283, 0.5702, 0.6034], ["O", "4a", 0.2471, 0.9414, 0.7845], ["N", "4a", 0.1419, 0.2022, 0.7231]], "relaxed_in": "r²SCAN+rVV10", "starting_structure": "a measured one from the Crystallography Open Database"}, "ground_state": {"method": "r²SCAN+rVV10", "program": "dft", "energy_above_hull_meV_per_atom": 144, "magnetic_order": "none"}, "notes_on_the_results": {"notes": ["The remaining notes are on the crystal's structure and ground state.", "Its volume ends 5% smaller than in the measured structure from which it began. The calculation leaves out thermal and zero-point expansion."], "on_the_method": {"known_error": "We have no test on crystals of molecules or on bands as narrow as its electrons' and holes', whose masses depend strongly on the functional, and whose real carriers often hop as small polarons."}}, "run_times": {"this_property": ["r²SCAN+rVV10 single point with band energies, 5 runs (68 atoms, 16 k-points): from 34 s (bands at 28 k-points) to 5.0 min (bands at 320 k-points) on 16 vCPUs, summing to 9.9 min.", "BoltzTraP2, band interpolation and Boltzmann transport (68 atoms, 8 bands, 233 irreducible k-points): 3 s on 4 vCPUs (AMD EPYC).", "Together these used 2.7 vCPU-hours."]}}